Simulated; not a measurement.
{"formula": "Tl2CaUSe4", "space_group": "P2/m", "property": "effective masses", "method": {"name": "r²SCAN+rVV10 without spin–orbit coupling or phonons, as the bare bands' conductivity masses, averaged over each edge's carriers at 300 K", "program": "The DFT code and BoltzTraP2 26.3.1", "known_error": "We have no test on magnets or on f bands, whose masses depend strongly on the functional."}, "notes": ["A carrier's mass is the harmonic mean over directions.", "The distance to the next band is the least at one k-point, among the states within 0.1 eV of the edge.", "A density-of-states mass is that of one band with both spins which would hold as many carriers.", "The moments are held in their order, which a real crystal may have lost at 300 K. Another order, even of nearly the same energy, can halve or double a heavy mass.", "In reality an actinide's 5f bands are much changed by spin–orbit coupling and by correlation, which are left out, so the figures for any edge that is made of them are only a rough guide.", "Coordinates of k are in the reciprocal axes of the conventional cell.", "The remaining notes are on the crystal's structure and ground state.", "A partly filled 5f shell has several states in r²SCAN, and a calculation can end in one that is up to 0.1 eV per atom above the lowest, with another gap and another ranking of the magnetic orders.", "The ground state's moments on uranium are the spins alone, without the orbital moments that spin–orbit coupling brings. The real moments on uranium, and their order, may be quite different, or they may vanish.", "r²SCAN puts the filled 5f levels of uranium too high and the empty ones too low, so the real gap may be much wider than r²SCAN's.", "The ground state's two gaps alone don't show whether spin–orbit coupling has inverted the bands.", "With spin–orbit coupling a gap in r²SCAN+rVV10 is usually too narrow, unless the bands are inverted, so it needn't be nearer the real one than the gap without.", "r²SCAN+rVV10 can choose the wrong magnetic order, or give one to a crystal that really has none."], "caution": "Some of these results are doubtful; see the notes after them.", "values": {"electron_mass_mₑ": 1.6, "electron_masses_by_direction_mₑ": {"at 14° from [10−1]": 0.8, "along b": 2.0, "at 8° from [101]": 7.4}, "electron_density_of_states_mass_mₑ": 1.6, "effective_density_of_conduction_states_at_300_K_per_cm3": 4.8e+19, "conduction_bottom_at": "zone-boundary point k = (0, 0.5, 0)", "distance_to_the_next_conduction_band_of_its_spin_eV": 0.15, "distance_to_the_conduction_bottom_of_the_other_spin_eV": 0.84, "hole_mass_mₑ": 1.8, "hole_masses_by_direction_mₑ": {"along b": 0.71, "at 3° from the normal to the bc plane": 5.5, "at 3° from c": 25}, "hole_density_of_states_mass_mₑ": 2.0, "effective_density_of_valence_states_at_300_K_per_cm3": 6.9e+19, "valence_top_at": "zone-boundary point k = (0, 0, 0.5)", "distance_to_the_next_valence_band_of_its_spin_eV": 0.29, "distance_to_the_valence_top_of_the_other_spin_eV": 0.33}, "structure": {"cell": {"a": 7.223, "b": 4.245, "c": 8.016, "beta": 107.58}, "sites": [["Tl", "1a", 0, 0, 0], ["Tl", "1e", 0.5, 0.5, 0], ["Ca", "1f", 0, 0.5, 0.5], ["U", "1g", 0.5, 0, 0.5], ["Se", "2m", 0.2505, 0, 0.7067], ["Se", "2n", 0.2728, 0.5, 0.292]], "relaxed_in": "r²SCAN+rVV10", "starting_structure": "a calculated one from the Alexandria database"}, "ground_state": {"method": "r²SCAN+rVV10", "program": "dft", "energy_above_hull_meV_per_atom": 8, "magnetic_order": "ferromagnetic"}, "notes_on_the_results": {"notes": ["Spin–orbit coupling, which is left out, takes much of r²SCAN+rVV10's gap, so the real masses may be far from these, and even several times lighter.", "HSE06 puts the valence top in the other spin, so the holes' masses may differ from these.", "The gap of these bands, 0.41 eV, is well under HSE06's, 1.45, so their edges may be other states than the real ones, or have other shapes."]}, "run_times": {"this_property": ["r²SCAN+rVV10 single point with band energies, 5 runs (8 atoms, 168 k-points, spin-polarised): from 18 s to 36 s (both of those: bands at 320 k-points) on 16 vCPUs, summing to 2.2 min.", "BoltzTraP2, band interpolation and Boltzmann transport (8 atoms, 6 bands, 577 irreducible k-points): 5 s on 4 vCPUs (AMD EPYC).", "Together these used 35 vCPU-minutes."]}}